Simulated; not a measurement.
{"formula": "C16H20O3S", "space_group": "Cc", "property": "band gap", "method": {"name": "HSE06, without phonons or spin–orbit coupling, but for the values that name the coupling", "program": "dft", "known_error": ""}, "notes": ["Coordinates of k are in the reciprocal axes of the conventional cell."], "values": {"band_gap_eV": 3.72, "gap_type": "direct", "valence_top_at": "zone-boundary point k = (0.5, 0.5, 0)", "conduction_bottom_at": "zone-boundary point k = (0.5, 0.5, 0)", "least_direct_gap_eV": 3.72, "band_gap_with_spin_orbit_eV": 3.72}, "structure": {"cell": {"a": 5.503, "b": 15.476, "c": 17.063, "beta": 96.19}, "sites": [["C", "4a", 0, -0.0008, 0], ["C", "4a", 0.0396, 0.058, 0.1331], ["C", "4a", 0.0835, 0.1211, 0.2639], ["C", "4a", 0.1095, 0.2706, 0.9674], ["C", "4a", 0.1236, 0.0044, 0.0741], ["C", "4a", 0.1509, 0.3367, 0.1043], ["C", "4a", 0.1683, 0.0665, 0.2088], ["C", "4a", 0.1743, 0.3983, 0.2415], ["C", "4a", 0.1939, 0.4, 0.5382], ["C", "4a", 0.2351, 0.3401, 0.673], ["C", "4a", 0.2472, 0.2704, 0.0495], ["C", "4a", 0.2843, 0.4518, 0.4826], ["C", "4a", 0.2873, 0.336, 0.1868], ["C", "4a", 0.2939, 0.3918, 0.3261], ["C", "4a", 0.3188, 0.394, 0.6144], ["C", "4a", 0.3633, 0.3322, 0.7458], ["H", "4a", -0.021, 0.3836, 0.2402], ["H", "4a", 0.0648, 0.042, 0.4552], ["H", "4a", 0.0266, 0.364, 0.5233], ["H", "4a", 0.0668, 0.3046, 0.6589], ["H", "4a", 0.1338, 0.332, 0.9379], ["H", "4a", 0.1612, 0.4014, 0.0785], ["H", "4a", 0.174, 0.219, 0.9312], ["H", "4a", 0.1909, 0.4646, 0.2204], ["H", "4a", 0.2343, 0.2063, 0.0761], ["H", "4a", 0.2902, 0.0324, 0.5883], ["H", "4a", 0.2832, 0.2706, 0.2113], ["H", "4a", 0.2901, 0.3258, 0.3488], ["H", "4a", 0.3379, 0.0317, 0.2231], ["H", "4a", 0.3003, 0.2912, 0.791], ["H", "4a", 0.3551, 0.1011, 0.3426], ["H", "4a", 0.4419, 0.2829, 0.0456], ["H", "4a", 0.4802, 0.3527, 0.1841], ["H", "4a", 0.4135, 0.2388, 0.4703], ["H", "4a", 0.4821, 0.4155, 0.3333], ["H", "4a", 0.4567, 0.1766, 0.6085], ["O", "4a", 0.1293, 0.456, 0.859], ["O", "4a", 0.2023, 0.1344, 0.336], ["O", "4a", 0.3869, 0.0843, 0.8902], ["S", "4a", 0.1244, 0.4553, 0.3879]], "relaxed_in": "r²SCAN+rVV10", "starting_structure": "a measured one from the Crystallography Open Database"}, "ground_state": {"method": "r²SCAN+rVV10", "program": "dft", "energy_above_hull_meV_per_atom": 134, "band_gap_eV": 3.03, "magnetic_order": "none"}, "notes_on_the_results": {"notes": ["Spin–orbit coupling doesn't change the gap in r²SCAN on this structure, and so is taken not to change HSE06's.", "The remaining notes are on the crystal's structure and ground state.", "Its volume ends 5% smaller than in the measured structure from which it began. The calculation leaves out thermal and zero-point expansion."]}, "run_times": {"this_property": ["HSE06 single point with band energies (80 atoms, 12 k-points, bands at 3 k-points): 93 s on 32 vCPUs (Intel Xeon).", "r²SCAN single point, 2 runs (80 atoms): 16 s (12 k-points) and 45 s (75 k-points) on 16 vCPUs (Intel Xeon).", "r²SCAN single point with band energies, 3 runs (80 atoms, 12 k-points): from 41 s (bands at 24 k-points) to 63 s (bands at 40 k-points) on 16 vCPUs (Intel Xeon), summing to 2.4 min.", "r²SCAN+SOC single point with band energies (80 atoms, 12 k-points, with a search for the band edges over many further k-points): 3.9 min on 16 vCPUs (Intel Xeon).", "Together these used 2.8 vCPU-hours.", "Of these, the runs added for a study of the band edges with spin–orbit coupling (methods run: r²SCAN, r²SCAN+SOC) used 2.0 vCPU-hours.", "A calculation may also rest on runs that weren't added for it."]}}